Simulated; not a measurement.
{"formula": "GeVO4", "space_group": "I4_1md", "property": "surface energy and band edges", "of": {"face": "(1 1 0)", "termination": "2 O, with GeV at 0.87 Å beneath it as cut"}, "method": {"name": "r²SCAN+U (U = 1 eV on V) on a slab", "program": "dft", "known_error": "Magnets with a gap are untested, and on ten faces of other crystals ionisation energies were on average 0.8 eV too low in r²SCAN and 0.4 eV off in HSE06, and up to 1.7 and 1.1 too low. No slab in those tests had a U."}, "notes": ["The slab was started in the crystal's magnetic order, and no other was tried at the face.", "The band edges are the crystal's own, and leave out the face's states in the gap.", "The moments are sizes, for each element's outermost atoms, however deep those lie. Each is within a sphere whose radius is about 0.4 of its atom's shortest bond, so a change in that bond at the face changes the value by that alone.", "The cut breaks 7.7 Ge–O (1.91 Å) and 7.7 V–O (1.88 Å) bonds per nm², for the two new faces together.", "The slab is bare and stoichiometric. A learned potential (PET-OMat) chose its cut and starting positions, from which r²SCAN+U relaxed it, with its middle held. A reconstruction may have been missed.", "The remaining notes are on the crystal's structure and ground state.", "r²SCAN+U can choose the wrong magnetic order, or give one to a crystal that really has none.", "A U can give moments to a compound with one d electron that really has none, as it does the metal SrVO₃, and VO₂, whose ions really pair."], "caution": "Some of these results are doubtful; see the notes after them.", "structure": {"cell": {"a": 6.237, "c": 5.897}, "sites": [["Ge", "4a", 0, 0, 0], ["V", "4a", 0, 0, 0.4977], ["O", "8b", 0, 0.1944, 0.2452], ["O", "8b", 0, 0.1993, 0.7611]], "relaxed_in": "r²SCAN+U (U = 1 eV on V)", "starting_structure": "a calculated one from the Alexandria database", "slab": {"atoms": 120, "thickness_A": 22.1, "surface_cell": {"a": 5.31, "b": 9.88, "gamma": 82.7}}}, "values": {"surface_energy_J_per_m2": 1.18, "ionisation_energy_eV": 7.41, "electron_affinity_eV": 5.92, "gap_at_face_eV": 0.83, "filled_surface_states_above_valence_top_eV": 0.66, "tensile_surface_stress_averaged_over_directions_N_per_m": 1.9, "outer_atoms_move_out_from_slab_middle_A": {"O": 0.09}, "moment_within_spheres_of_topmost_atoms_μB": {"V": 0.75}, "their_moment_within_spheres_in_the_crystal_μB": {"V": 0.81}}, "ground_state": {"method": "r²SCAN+U", "program": "dft", "energy_above_hull_meV_per_atom": 0, "magnetic_order": "antiferromagnetic"}, "notes_on_the_results": {"notes": ["A calculation of the band edges in HSE06 failed.", "In the slab's middle, the orbitals that have a U started from the crystal's own filling. Near its faces they went on from a thinner slab's, which had started from that too. The free atoms were slightly shaken. Some or all of the outer V ions ended in another filling than the crystal's. The outer ions' other fillings weren't searched, and one may lie lower."]}, "run_times": {"this_property": ["The learned potential PET-OMat, first guess at the structure, which DFT may not use (24 atoms): 8 s on 4 vCPUs (Intel Xeon).", "The learned potential PET-OMat, screening and relaxations of candidate slabs, 5 runs: from 14 s (at most 96 atoms) to 4.1 min (at most 200 atoms, 1 face) on 16 vCPUs, summing to 14 min.", "r²SCAN+U relaxation in a fixed cell (96 atoms, 4 k-points, spin-polarised, cell with vacuum, 9 steps): 6.8 min on 16 vCPUs (Intel Xeon).", "r²SCAN+U relaxation in a fixed cell (24 atoms, 72 k-points, spin-polarised, 6 steps): 5 s on one H100 GPU.", "r²SCAN+U relaxation in a fixed cell (24 atoms, 52 k-points, spin-polarised, 6 steps): 3.5 min on 4 vCPUs (Intel Xeon Platinum 8259CL).", "r²SCAN+U single point, 3 runs (24 atoms, spin-polarised): from 65 s (72 k-points) to 2.4 min (162 k-points) on 4 vCPUs (Intel Xeon), summing to 4.8 min.", "r²SCAN+U single point (96 atoms, 16 k-points, spin-polarised, cell with vacuum): 9.4 min on 16 vCPUs (Intel Xeon).", "r²SCAN+U single point (24 atoms, 176 k-points, spin-polarised): 5 s on one H100 GPU.", "r²SCAN+U relaxation in a fixed cell, 9 runs (spin-polarised): from 53 s (24 atoms, 72 k-points, 6 steps) to 22 min (216 atoms, 6 k-points, cell with vacuum, 7 steps) on 16 vCPUs, summing to 57 min.", "r²SCAN+U single point, 11 runs (spin-polarised): from 20 s (24 atoms, 72 k-points) to 11 min (216 atoms, 4 k-points, cell with vacuum) on 16 vCPUs, summing to 42 min.", "r²SCAN+U single point with band energies, 3 runs (spin-polarised, cell with vacuum): from 7.8 min (120 atoms, 18 k-points, bands at 22 k-points) to 20 min (216 atoms, 9 k-points, bands at 14 k-points) on 16 vCPUs (AMD EPYC), summing to 39 min.", "r²SCAN+U single point with band energies (24 atoms, 32 k-points, bands at 1 k-point, spin-polarised): 21 s on 4 vCPUs (AMD EPYC).", "HSE06 single point with band energies (24 atoms, 32 k-points, bands at 2 k-points, spin-polarised): 86 s on 16 vCPUs (Intel Xeon).", "HSE06 single point, 2 runs (4 k-points, spin-polarised, cell with vacuum): 2.0 h (96 atoms) and 5.4 h (144 atoms) on 32 vCPUs.", "HSE06 single point, unfinished (72 atoms, 8 k-points, spin-polarised, cell with vacuum): 20 h on 16 vCPUs (AMD EPYC).", "Together these used 603 vCPU-hours and 10 s of an H100.", "These runs were for 3 cuts of its faces together."]}}